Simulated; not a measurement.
{"formula": "MgAl2S4", "space_group": "I-4", "property": "orbital make-up of the electronic states", "method": {"name": "r²SCAN, with Löwdin's projections of the states", "program": "our DFT code", "known_error": "In our tests on 61 crystals, our DFT code and VASP agreed within 0.05 eV on a centre and 1 point on a share nine times in ten, but another choice of orbitals often changes a share by 10 to 60% of itself, and typically moves a centre by 0.1 eV, or by 0.3 for an early metal's d and 0.7 for a metal's p."}, "notes": ["Our DFT code projects the states on free atoms' orbitals, made orthogonal by Löwdin's method, and our own script averages over energy, so counts and shares are approximate.", "A shell's centre is the mean energy of the middle 80% of its filled states, over all its element's atoms, and its marks are the means around their 10% and 90% points. Its count includes its share of the bonds, so a formally empty shell has one too.", "Energies are from the valence-band top, and states are counted down to −17 eV. A shell may have gaps between its marks, so its centre is a mean and needn't be a level. Weight in a distant band can pull a mark far out, and the centre too.", "The shares of the highest filled and the lowest empty state are means over any states that are degenerate with them. Those within 0.3 eV can differ, since a flatter band nearby can outweigh that state.", "The remaining notes are on the crystal's structure and ground state.", "The gap in r²SCAN is typically 20 to 30% too narrow, by our tests."], "caution": "Some of these results are doubtful; see the notes after them.", "structure": {"cell": {"a": 5.525, "c": 10.157}, "sites": [["Mg", "2a", 0, 0, 0], ["Al", "2b", 0, 0, 0.5], ["Al", "2c", 0, 0.5, 0.25], ["S", "8g", 0.2275, 0.242, 0.3696]], "relaxed_in": "r²SCAN", "starting_structure": "a calculated one from the Open Quantum Materials Database"}, "values": {"filled_shells": {"Al 3p": {"electrons_per_atom": 1.6, "centre_eV": null, "lower_mark_eV": null, "upper_mark_eV": -1.4}, "S 3p": {"electrons_per_atom": 4.9, "centre_eV": -1.76, "lower_mark_eV": -4.1, "upper_mark_eV": -0.2}}, "shares_within_0.3_eV_of_the_valence_band_top_percent": {"S 3p": 95, "Al 3p": 1, "the rest": 3}, "shares_within_0.3_eV_of_the_conduction_band_bottom_percent": {"Al 3p": 50, "S 3p": 9, "the rest": 41}, "shares_of_the_highest_filled_state_percent": {"S 3p": 95, "Al 3p": 2, "the rest": 3}, "shares_of_the_lowest_empty_state_percent": {"Al 3p": 51, "S 3p": 9, "the rest": 40}}, "ground_state": {"method": "r²SCAN", "program": "our DFT code", "energy_above_hull_meV_per_atom": 7, "magnetic_order": "none"}, "notes_on_the_results": {"notes": ["Part of Al 3p lies far down, among the s bands, which pull its lower mark down to −11.9 eV, and can pull its centre too, which comes out at −5.77 eV, so neither is given as a value.", "The rest of the states lies in shells that aren't named, such as most elements' outer s, or in no orbital, as between the atoms. At the conduction-band bottom it is so large that the named shells are a poor description. Most metals' empty p shells aren't projected on, so their neighbours' counts and shares take in part of that weight.", "The remaining notes are on the crystal's structure and ground state.", "The crystal lies 7 meV per atom above another structure of this formula, a measured one (COD 1536643) in space group Pnma."]}, "run_times": {"this_property": ["Our DFT code, r²SCAN single point with density of states (7 atoms, 5×5×5 k-mesh, 12×12×12 k-mesh for the density of states): 10 s on 16 vCPUs (AMD EPYC)."]}}